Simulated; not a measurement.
{"formula": "YMg9Cu3", "space_group": "C2/m", "property": "relaxed structure and formation energy", "method": {"name": "r²SCAN", "program": "dft", "known_error": "On alloys and other crystals with few anions or none in our tests, it missed measured formation enthalpies by 0.05 eV per atom and volumes by 1.5% on average. Its competing phases and elements may have used any of our builds. Put on one zero, their energies agreed within 0.13 meV per atom in nine of ten, but about one magnetic run in fifty ended in another state."}, "notes": ["A learned potential took the relaxation's first steps, and DFT finished it. No distortion of lower symmetry was looked for, except any that an order of spins or orbitals brings, so the crystal may be unstable against one.", "The hull is built from a list of measured and predicted phases of these elements, in the same method. Most of those were relaxed by a learned potential and then loosely by DFT, which in a few left the potential's cell as it was.", "In our tests the cohesive energies of 22 transition metals missed by 0.4 eV per atom on average, and a compound carries its elements' errors in proportion.", "The states at the Fermi level are averaged over about 0.1 eV.", "A label such as Mg1 counts that element's sites, in the structure's order.", "The formation energy is relative to hcp Y (ferromagnetic in r²SCAN, unlike the real metal; the moments lower that metal by about 40 meV per Y atom), hcp Mg and fcc Cu.", "Our list of phases has no other structure of this formula, so none was compared."], "values": {"formation_energy_eV_per_atom": -0.063, "energy_above_hull_meV_per_atom": 38, "cohesive_energy_eV_per_atom": 2.46, "band_gap_eV": 0.0, "states_at_fermi_level_per_eV_per_atom": 0.53, "unenhanced_sommerfeld_coefficient_mJ_per_K2_per_mol_of_atoms": 1.26, "density_g_per_cm3": 3.24, "volume_Å3_per_atom": 19.64, "magnetic_order": "none", "dimensions_of_bonding": 3, "is_polar": false, "nearest_neighbours_Å": {"Cu–Cu": 2.71, "Mg–Cu": 2.71, "Y–Mg": 3.35}, "neighbours": {"Y": "14 Mg at 3.35 to 3.59 Å and 6 Cu (2 at 3.71 and 4 at 3.73 Å)", "Mg1": "2 Cu at 2.71 Å, 8 Mg (4 at 2.92 and 4 at 3.01 Å) and 2 Y at 3.59 Å [icosahedron]", "Mg2": "3 Cu (2 at 2.76 and 1 at 2.77 Å), 7 Mg at 2.86 to 3.26 Å and 2 Y at 3.41 and 3.43 Å [distorted icosahedron]", "Mg3": "3 Cu (1 at 2.77, 1 at 2.83 and 1 at 3.10 Å), 9 Mg at 2.92 to 3.40 Å and 1 Y at 3.35 Å", "Cu1": "10 Mg (2 at 2.71, 4 at 2.76 and 4 at 3.10 Å) and 2 Y at 3.71 Å [icosahedron]", "Cu2": "2 Cu at 2.71 Å, 8 Mg (2 at 2.76, 4 at 2.77 and 2 at 2.83 Å) and 2 Y at 3.73 Å [icosahedron]"}, "lowest_mixture_of_other_formulas": [{"formula": "Mg2Cu", "space_group": "Fddd", "share_of_atoms": 0.462, "formation_energy_eV_per_atom": -0.095, "structure_is_from": "the Materials Project"}, {"formula": "Y5Mg16Cu5", "space_group": "Cmcm", "share_of_atoms": 0.4, "formation_energy_eV_per_atom": -0.143, "structure_is_from": "the Materials Project"}, {"formula": "Mg", "share_of_atoms": 0.139}], "energy_above_that_mixture_meV_per_atom": 38}, "structure": {"cell": {"a": 5.414, "b": 13.913, "c": 7.189, "beta": 109.43}, "sites": [["Y", "2a", 0, 0, 0], ["Mg", "2c", 0, 0, 0.5], ["Mg", "8j", 0.0905, 0.3899, 0.2106], ["Mg", "8j", 0.1571, 0.1787, 0.3308], ["Cu", "2d", 0, 0.5, 0.5], ["Cu", "4e", 0.25, 0.25, 0]], "relaxed_in": "r²SCAN", "before_relaxation": {"source": "a guess, made by putting other elements into a known structure and scaling its cell", "space_group": "C2/m", "cell": {"a": 5.388, "b": 13.983, "c": 7.356, "beta": 110.22}, "sites": [["Y", "2a", 0, 0, 0], ["Mg", "2c", 0, 0, 0.5], ["Mg", "8j", 0.0932, 0.3884, 0.2111], ["Mg", "8j", 0.1642, 0.1791, 0.3346], ["Cu", "2d", 0, 0.5, 0.5], ["Cu", "4e", 0.25, 0.25, 0]]}}, "notes_on_the_results": {"notes": ["No lower state came from starting with parallel or opposed spins."]}, "run_times": {"relaxation_and_ground_state": ["The learned potential PET-MAD, first guess at the structure, which DFT may not use (13 atoms): 11 s on 4 vCPUs (AMD EPYC).", "r²SCAN single point, 3 runs (13 atoms): from 17 s (160 k-points, light settings) to 23 s (45 k-points, spin-polarised) on 4 vCPUs, summing to 60 s.", "r²SCAN single point, 8 runs: from 12 s (13 atoms, 160 k-points, spin-polarised, light settings) to 38 s (26 atoms, 80 k-points, spin-polarised, light settings) on 16 vCPUs, summing to 2.8 min.", "r²SCAN relaxation (13 atoms, 192 k-points, 6 steps): 18 s on 16 vCPUs (AMD EPYC).", "r²SCAN single point with band energies (13 atoms, 192 k-points, bands at 267 k-points): 14 s on 16 vCPUs (AMD EPYC).", "Together these used 57 vCPU-minutes."]}}